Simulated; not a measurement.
{"formula": "BaLa2(Te3O8)(TeO3)2", "space_group": "C2/c", "property": "refractive index and optical absorption", "method": {"name": "r²SCAN by independent particles, moved to HSE06's gap, without excitons, local fields, phonons or spin–orbit coupling", "program": "dft", "known_error": "In our tests on 54 crystals with direct gaps over 1.2 eV, it missed the refractive index measured below the gap by 3% on average, while Abbe numbers were about a quarter too high, and absorption near the edge was often only half the measured."}, "notes": ["If p, d or f levels of Te form a band edge, spin–orbit coupling mixes them, which can brighten a weak or forbidden transition, though not one that parity forbids, and can shrink the spread between polarisations. r²SCAN misplaces the f levels of La, so the transitions from or to them are unreliable.", "Coordinates of k are in the reciprocal axes of the conventional cell.", "The remaining notes are on the crystal's structure and ground state.", "The gap in r²SCAN is typically 20 to 30% too narrow, by our tests."], "structure": {"cell": {"a": 19.132, "b": 6.056, "c": 13.326, "beta": 107.97}, "sites": [["Ba", "4c", 0.25, 0.25, 0], ["La", "8f", 0.1746, 0.2251, 0.6692], ["Te", "4e", 0, 0.7063, 0.25], ["Te", "8f", 0.0541, 0.2521, 0.03], ["Te", "8f", 0.1423, 0.2455, 0.3397], ["O", "8f", 0.0599, 0.0987, 0.7071], ["O", "8f", 0.0647, 0.4639, 0.587], ["O", "8f", 0.0819, 0.2891, 0.9052], ["O", "8f", 0.1489, 0.1621, 0.1087], ["O", "8f", 0.1683, 0.2405, 0.4857], ["O", "8f", 0.2015, 0.4836, 0.3202], ["O", "8f", 0.2118, 0.0307, 0.3291]], "relaxed_in": "r²SCAN", "starting_structure": "a calculated one from the Materials Project"}, "values": {"refractive_index_at_long_wavelengths": 2.01, "electronic_permittivity": 4.03, "refractive_index_at_589_nm": 2.06, "refractive_index_at_589_nm_by_polarisation": {"at 8° from a": 2.02, "along b": 2.05, "nearly perpendicular to the ab plane": 2.11}, "birefringence_at_long_wavelengths": 0.083, "birefringence_at_589_nm": 0.091, "abbe_number": 28, "onset_of_direct_absorption_at_1_per_μm_eV": 4.77, "onset_above_band_gap_eV": 0.27, "onset_of_direct_absorption_at_10_per_μm_eV": 4.89, "direct_absorption_at_589_nm_per_μm": 0, "efficiency_of_an_ideal_solar_cell_0.5_μm_thick_by_direct_absorption_percent": 0.0}, "ground_state": {"method": "r²SCAN", "program": "dft", "energy_above_hull_meV_per_atom": 0, "magnetic_order": "none"}, "notes_on_the_results": {"notes": ["Every transition is moved up by 0.83 eV, which makes the least direct gap 4.75 eV, as in HSE06. The band gap in HSE06 is 4.51 eV, and without phonons nothing is absorbed between the two.", "The transition across r²SCAN's least direct gap, at a point near k = (0, 0.13, 0), is weak: its Kane energy 2|p|²/m is 0.12 eV, as a mean over polarisations. The first transition at that point whose mean Kane energy is 1 eV or more lies 0.76 eV higher.", "Some polarisation reaches 1 per μm at 4.75 eV, and at 4.83 eV all of them do, a spread of 0.08 eV. The first polarisation lies at 53° from c and the last along b, 90° apart.", "Up to 12 eV, the mean ε₂, smoothed, has a peak of 5.0 at 7.1 eV.", "The onsets share the error of HSE06's gap. In our tests on crystals other than halides to which it gave 4 to 6 eV, HSE06 missed 14 measured band gaps by 0.4 eV on average, nearly always too narrow, and 28 edges of absorption by as much, either way."]}, "run_times": {"this_property": ["HSE06 single point with band energies (44 atoms, 9 k-points, bands at 8 k-points): 96 s on 16 vCPUs (AMD EPYC).", "r²SCAN single point with independent-particle optics, 2 runs (44 atoms, 30 k-points): 45 s (1 k-point for the optics, 140 empty bands) and 27 min (206 empty bands) on 16 vCPUs (AMD EPYC).", "Together these used 7.9 vCPU-hours."]}}